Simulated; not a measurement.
{"material": "amorphous Sr₀.₈Hf₀.₂O₁.₂ on InGaP₂", "family": "amorphous insulators on silicon, germanium and other cubic channels", "design": {"channel": "InGaP2", "host": "Sr", "guest": "Hf", "share": 0.2, "nitrogen": 0}, "what": "one cell of amorphous Sr₀.₈Hf₀.₂O₁.₂", "formula": "Hf9Sr36O54", "method": "Quenched from the melt with the learned potential PET-MAD, which also gave the vibrations, and relaxed with its cell in r²SCAN (our DFT code). The gap with vibrations is from one snapshot, so its difference from the gap at rest is noisy. A gap is at Γ. It passes over one filled level for every 20 anions, and up to as many empty ones that are spread over fewer than ten atoms. Our DFT code is version 0.2.0, and VASP is version 6.6.1, in our patched build r10. PET-MAD gives forces in two ways, as the gradient of its energy and by a quicker direct prediction, which needn't agree with it. This cell was quenched with the gradient, and the glasses in the method's own check against measurements with the direct forces. The optical permittivity is from r²SCAN in VASP.", "check_against_measurements": {"summary": "This method failed its check, against internal photoemission from one group on 12 channels and photoemission from seven groups on silicon. Between channels, a change in the insulator's conduction edge over the channel's valence edge was 0.68 eV off (root mean square), where 0.5 was allowed and predicting no change gives 0.70. A change of insulator was 0.69 eV off for electrons, against 0.64, and 0.87 for holes, against 0.92. Without silica, both were about twice as far off as predicting no change. Against internal photoemission, the conduction edges of insulators other than silica lay 0.5 eV too low on silicon, on average, and 0.5 eV too high on germanium. Barriers for holes were 0.7 eV too high on average, and Al₂O₃'s and HfO₂'s on silicon 0.9 to 2.3 eV too high. Nine of the alloy channels weren't compared, SiGe among them. The channel's gap, which the barrier for electrons subtracts, is unchecked, as are the density, the permittivity and the bonds.", "properties": {}}, "caveats": ["By our own rule, a cell is partly crystallised if its cations' strongest Bragg peak is over half a perfect crystal's. Glassy ones have 0.15 to 0.4 of it, and some lie between.", "The hybrid's gaps of these glasses can miss those of real films by about 2 eV either way. Silica's is 9.9 eV against a measured 8.9 (Afanas'ev and Stesmans, 2000)."], "quench_ps": 13.8, "partly_crystallised": false, "density_g_cm3": 4.939, "optical_permittivity_zz": 3.191, "gap_ev": {"r2scan": 2.942, "hse06": 3.869, "dielectric_dependent_pbe0": 5.131, "dielectric_dependent_pbe0_with_vibrations": 4.933}, "cations": {"Hf": {"anions_around": 5.111, "median_bond_angstrom": 2.031}, "Sr": {"anions_around": 5.25, "median_bond_angstrom": 2.507}}, "largest_force_left_ev_angstrom": 0.048, "structure_from_learned_potential": {"lattice_angstrom": [[12.364, 0.0, 0.0], [0.0, 12.364, 0.0], [0.0, 0.0, 12.364]], "sites_fractional": [["Hf", 0.0887, 0.6137, 0.5585], ["Hf", 0.3117, 0.8517, 0.2246], ["Hf", 0.7377, 0.3007, 0.6094], ["Sr", 0.0402, 0.6966, 0.8497], ["Sr", 0.31, 0.423, 0.5175], ["O", 0.0557, 0.8881, 0.8909], ["O", 0.7757, 0.1651, 0.6994], ["Sr", 0.3977, 0.3948, 0.262], ["O", 0.8665, 0.7302, 0.7524], ["O", 0.3052, 0.384, 0.9445], ["O", 0.389, 0.2324, 0.6829], ["O", 0.7849, 0.6002, 0.5642], ["O", 0.4412, 0.8229, 0.8278], ["Sr", 0.7029, 0.4274, 0.904], ["O", 0.4378, 0.8035, 0.3259], ["O", 0.7082, 0.9002, 0.5852], ["O", 0.605, 0.0529, 0.0651], ["O", 0.5956, 0.369, 0.5882], ["Sr", 0.7009, 0.1452, 0.9138], ["O", 0.6568, 0.8383, 0.1541], ["Sr", 0.4114, 0.0065, 0.7387], ["O", 0.8327, 0.3032, 0.9775], ["Hf", 0.7269, 0.2308, 0.3518], ["O", 0.1902, 0.888, 0.1147], ["Sr", 0.2035, 0.1556, 0.3118], ["O", 0.8219, 0.3194, 0.4754], ["Sr", 0.9509, 0.1283, 0.5699], ["Sr", 0.8665, 0.7974, 0.5593], ["O", 0.8429, 0.03, 0.0314], ["O", 0.3377, 0.2381, 0.1188], ["Sr", 0.5507, 0.8745, 0.4615], ["O", 0.3314, 0.5042, 0.6881], ["O", 0.0125, 0.5458, 0.6857], ["Sr", 0.341, 0.6881, 0.449], ["O", 0.8659, 0.8965, 0.2197], ["Sr", 0.9547, 0.3243, 0.8237], ["Sr", 0.4876, 0.2131, 0.5072], ["Sr", 0.2231, 0.1765, 0.5928], ["O", 0.5818, 0.282, 0.313], ["O", 0.5199, 0.0312, 0.5722], ["Sr", 0.9097, 0.2047, 0.1203], ["O", 0.916, 0.723, 0.0127], ["O", 0.6945, 0.5974, 0.7976], ["Sr", 0.1331, 0.9071, 0.5169], ["Sr", 0.9353, 0.4862, 0.059], ["Sr", 0.5962, 0.5591, 0.495], ["Sr", 0.5479, 0.8804, 0.9874], ["O", 0.4996, 0.7243, 0.5722], ["Sr", 0.3453, 0.6937, 0.7173], ["O", 0.4251, 0.5221, 0.4056], ["O", 0.7105, 0.8115, 0.9061], ["Sr", 0.2312, 0.0708, 0.0772], ["O", 0.6933, 0.5875, 0.3196], ["O", 0.4925, 0.5083, 0.1395], ["O", 0.1608, 0.5209, 0.4545], ["O", 0.2285, 0.6468, 0.8816], ["O", 0.3864, 0.769, 0.0996], ["Sr", 0.4761, 0.3868, 0.7425], ["Sr", 0.1218, 0.6051, 0.2805], ["Sr", 0.2689, 0.8352, 0.9413], ["O", 0.7345, 0.5776, 0.0491], ["O", 0.6855, 0.1634, 0.5069], ["O", 0.5756, 0.2904, 0.8819], ["O", 0.2128, 0.7764, 0.3261], ["O", 0.2442, 0.9917, 0.646], ["Hf", 0.2016, 0.3419, 0.0682], ["Sr", 0.8637, 0.5065, 0.3964], ["Sr", 0.5404, 0.6845, 0.2129], ["Sr", 0.4062, 0.2194, 0.9265], ["O", 0.8123, 0.3191, 0.2498], ["O", 0.3389, 0.013, 0.2394], ["O", 0.9663, 0.9482, 0.6389], ["Sr", 0.9984, 0.8875, 0.079], ["O", 0.2246, 0.467, 0.1627], ["O", 0.1923, 0.7256, 0.5965], ["O", 0.0815, 0.3878, 0.968], ["O", 0.3219, 0.2576, 0.4158], ["O", 0.9895, 0.6816, 0.4602], ["Sr", 0.6675, 0.4473, 0.187], ["Hf", 0.6668, 0.0441, 0.6352], ["Hf", 0.7861, 0.673, 0.9295], ["Sr", 0.868, 0.9179, 0.8222], ["O", 0.1024, 0.0935, 0.4564], ["O", 0.0627, 0.2085, 0.7098], ["O", 0.1088, 0.2166, 0.1333], ["O", 0.2997, 0.0467, 0.9039], ["O", 0.9468, 0.5652, 0.2321], ["O", 0.7232, 0.0921, 0.2696], ["Sr", 0.6159, 0.7776, 0.7326], ["Hf", 0.7438, 0.9755, 0.153], ["O", 0.8048, 0.4016, 0.7171], ["Hf", 0.8378, 0.5674, 0.7112], ["Sr", 0.8154, 0.709, 0.2056], ["Sr", 0.1254, 0.0331, 0.7879], ["Sr", 0.1907, 0.4646, 0.8115], ["Sr", 0.3486, 0.5696, 0.0303], ["Sr", 0.4981, 0.1275, 0.2031], ["O", 0.8913, 0.5438, 0.8763], ["O", 0.6232, 0.0087, 0.7836]]}, "structure_after_r2scan": {"lattice_angstrom": [[12.577, 0.033, -0.076], [0.033, 12.246, -0.083], [-0.076, -0.083, 12.279]], "sites_fractional": [["Hf", 0.0897, 0.6236, 0.5556], ["Hf", 0.3128, 0.8563, 0.2234], ["Hf", 0.7395, 0.2975, 0.6101], ["Sr", 0.0386, 0.6945, 0.8568], ["Sr", 0.2967, 0.4313, 0.5111], ["O", 0.0531, 0.8885, 0.896], ["O", 0.7709, 0.1657, 0.7063], ["Sr", 0.3982, 0.3976, 0.2623], ["O", 0.864, 0.7318, 0.7609], ["O", 0.2975, 0.3848, 0.9441], ["O", 0.3942, 0.2196, 0.6915], ["O", 0.7982, 0.598, 0.5578], ["O", 0.443, 0.8177, 0.8293], ["Sr", 0.7072, 0.4256, 0.8965], ["O", 0.4408, 0.814, 0.3245], ["O", 0.713, 0.904, 0.594], ["O", 0.6076, 0.052, 0.0731], ["O", 0.6, 0.3686, 0.5915], ["Sr", 0.693, 0.1456, 0.9211], ["O", 0.6565, 0.8391, 0.1636], ["Sr", 0.4099, 0.9995, 0.7333], ["O", 0.8301, 0.3013, 0.9832], ["Hf", 0.7255, 0.2312, 0.3531], ["O", 0.1894, 0.8844, 0.1144], ["Sr", 0.2011, 0.1625, 0.3103], ["O", 0.8252, 0.3106, 0.4776], ["Sr", 0.9547, 0.1277, 0.5656], ["Sr", 0.8704, 0.8019, 0.5682], ["O", 0.8407, 0.0259, 0.0303], ["O", 0.3277, 0.2377, 0.1153], ["Sr", 0.5672, 0.8737, 0.4548], ["O", 0.3304, 0.493, 0.6897], ["O", 0.0142, 0.5628, 0.685], ["Sr", 0.3524, 0.7009, 0.4509], ["O", 0.8663, 0.8931, 0.2213], ["Sr", 0.9533, 0.3139, 0.8295], ["Sr", 0.4869, 0.2124, 0.5077], ["Sr", 0.2266, 0.1725, 0.5938], ["O", 0.5788, 0.2743, 0.3105], ["O", 0.5214, 0.0266, 0.5682], ["Sr", 0.9023, 0.203, 0.1315], ["O", 0.9148, 0.7195, 0.0162], ["O", 0.6984, 0.5967, 0.7917], ["Sr", 0.1343, 0.8996, 0.4997], ["Sr", 0.9317, 0.484, 0.0596], ["Sr", 0.6007, 0.5568, 0.4934], ["Sr", 0.5472, 0.8787, 0.9915], ["O", 0.5121, 0.7252, 0.5685], ["Sr", 0.3498, 0.6838, 0.721], ["O", 0.4217, 0.5255, 0.4096], ["O", 0.7102, 0.8127, 0.9129], ["Sr", 0.2193, 0.0707, 0.0705], ["O", 0.6903, 0.5824, 0.3154], ["O", 0.4879, 0.5105, 0.1411], ["O", 0.1374, 0.5158, 0.4499], ["O", 0.2286, 0.6468, 0.8783], ["O", 0.3874, 0.7717, 0.0985], ["Sr", 0.4772, 0.3834, 0.7413], ["Sr", 0.1203, 0.6131, 0.2794], ["Sr", 0.2714, 0.8354, 0.9406], ["O", 0.734, 0.5742, 0.0439], ["O", 0.6821, 0.1624, 0.5071], ["O", 0.5695, 0.2953, 0.8924], ["O", 0.2193, 0.7831, 0.3288], ["O", 0.2456, 0.9847, 0.6366], ["Hf", 0.1976, 0.3445, 0.0678], ["Sr", 0.8622, 0.4925, 0.3877], ["Sr", 0.5395, 0.6871, 0.2135], ["Sr", 0.3959, 0.2189, 0.9148], ["O", 0.8048, 0.3298, 0.2564], ["O", 0.3316, 0.0192, 0.2338], ["O", 0.9722, 0.9515, 0.6456], ["Sr", 0.9989, 0.8843, 0.0846], ["O", 0.2251, 0.4706, 0.1641], ["O", 0.2094, 0.7162, 0.592], ["O", 0.079, 0.3913, 0.9662], ["O", 0.3216, 0.2606, 0.4199], ["O", 0.0106, 0.7214, 0.4653], ["Sr", 0.6615, 0.4433, 0.1761], ["Hf", 0.6624, 0.0464, 0.6403], ["Hf", 0.7872, 0.6729, 0.927], ["Sr", 0.8672, 0.9217, 0.8326], ["O", 0.1036, 0.0944, 0.4535], ["O", 0.0664, 0.205, 0.7097], ["O", 0.1018, 0.2219, 0.1333], ["O", 0.2986, 0.0407, 0.9015], ["O", 0.9475, 0.5665, 0.2348], ["O", 0.7524, 0.0987, 0.2664], ["Sr", 0.6167, 0.7802, 0.7343], ["Hf", 0.7469, 0.9739, 0.1538], ["O", 0.8136, 0.3995, 0.714], ["Hf", 0.8432, 0.567, 0.7093], ["Sr", 0.8124, 0.7057, 0.2051], ["Sr", 0.1208, 0.0194, 0.7744], ["Sr", 0.1856, 0.4628, 0.8084], ["Sr", 0.3461, 0.5696, 0.0298], ["Sr", 0.4843, 0.1308, 0.1953], ["O", 0.8923, 0.54, 0.8747], ["O", 0.6152, 0.0104, 0.7869]]}, "run_times": ["r²SCAN and HSE06 on the channel's crystal in our DFT code (8 atoms): 85 s on 16 vCPUs (Intel Xeon).", "melt and quench of the insulator on the channel with PET-MAD, 10 runs (232 atoms): 530 to 2,420 s each on 16 vCPUs (AMD EPYC, Intel Xeon).", "r²SCAN relaxation of the stack in our DFT code, 10 runs (232 atoms): 257 to 887 s each on 16 vCPUs (AMD EPYC, Intel Xeon).", "melt, quench and vibrations of the glass with PET-MAD, on its energy's gradient, 6 runs (99 atoms): 3,194 to 3,495 s each on 4 vCPUs (AMD EPYC).", "r²SCAN relaxation of the glass in our DFT code, 6 runs (99 atoms): 120 to 532 s each on 16 vCPUs (AMD EPYC).", "levels of the glass in our DFT code, once with HSE06 and twice with dielectric-dependent PBE0, 6 runs (99 atoms): 328 to 472 s each on 16 vCPUs (AMD EPYC)."]}